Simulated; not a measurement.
{"formula": "K3Ir2H9", "space_group": "P6_3/mmc", "property": "relaxed structure and formation energy", "method": {"name": "r²SCAN", "program": "dft", "known_error": "On compounds other than oxides and halides in our tests, it missed measured formation enthalpies by 0.06 eV per atom and volumes by 1.6% on average. Its competing phases and elements may have used any of our builds. Put on one zero, their energies agreed within 0.13 meV per atom in nine of ten, but about one magnetic run in fifty ended in another state."}, "notes": ["A learned potential took the relaxation's first steps, and DFT finished it. No distortion of lower symmetry was looked for, except any that an order of spins or orbitals brings, so the crystal may be unstable against one.", "The values with spin–orbit coupling rest on a further run, with no atom moved. All the others leave it out.", "The hull is built from a list of measured and predicted phases of these elements, in the same method. Most of those were relaxed by a learned potential and then loosely by DFT, which in a few left the potential's cell as it was.", "In our tests the cohesive energies of 22 transition metals missed by 0.4 eV per atom on average, and a compound carries its elements' errors in proportion.", "The formation energy leaves out zero-point energy, which matters with so much hydrogen.", "A label such as K1 counts that element's sites, in the structure's order.", "The formation energy is relative to bcc K, fcc Ir and H₂ molecules.", "Our list of phases has no other structure of this formula, so none was compared.", "The gap in r²SCAN is typically 20 to 30% too narrow, by our tests.", "With spin–orbit coupling a gap in r²SCAN is usually too narrow, so it needn't be nearer the real one than the gap without."], "values": {"formation_energy_eV_per_atom": -0.403, "energy_above_hull_meV_per_atom": 0, "cohesive_energy_eV_per_atom": 3.1, "band_gap_eV": 2.57, "gap_is_direct": true, "least_direct_gap_eV": 2.57, "density_g_per_cm3": 4.19, "volume_Å3_per_atom": 14.46, "magnetic_order": "none", "formation_energy_with_spin_orbit_eV_per_atom": -0.4, "band_gap_with_spin_orbit_eV": 2.45, "least_direct_gap_with_spin_orbit_eV": 2.45, "dimensions_of_bonding": 3, "is_polar": false, "nearest_neighbours_Å": {"Ir–H": 1.61, "K–H": 2.81}, "neighbours": {"K1": "12 H (6 at 2.85 and 6 at 3.09 Å) [distorted KH₁₂ anticuboctahedron]", "K2": "12 H (3 at 2.81, 6 at 2.87 and 3 at 3.08 Å) [distorted KH₁₂ cuboctahedron]", "Ir": "6 H (3 at 1.61 and 3 at 1.86 Å) [IrH₆ octahedron, uneven bonds, angles 79 to 99°]", "H1": "2 Ir at 1.86 Å (85° apart) and 4 K (2 at 2.85 and 2 at 3.08 Å)", "H2": "1 Ir at 1.61 Å and 4 K (1 at 2.81, 2 at 2.87 and 1 at 3.09 Å)"}, "shortest_distances_of_other_pairs_Å": {"Ir–Ir": 2.52, "K–Ir": 3.47}, "lowest_mixture_of_other_formulas": [{"formula": "K2IrH7", "space_group": "Imm2", "share_of_atoms": 0.714, "formation_energy_eV_per_atom": -0.407, "structure_is_from": "our own calculations"}, {"formula": "K3IrH6", "space_group": "Fm-3m", "share_of_atoms": 0.238, "formation_energy_eV_per_atom": -0.468, "structure_is_from": "OQMD"}, {"formula": "Ir", "share_of_atoms": 0.048}], "energy_above_that_mixture_meV_per_atom": -1}, "structure": {"cell": {"a": 5.681, "c": 14.492}, "sites": [["K", "2b", 0, 0, 0.25], ["K", "4f", "1/3", "2/3", 0.084], ["Ir", "4f", "1/3", "2/3", 0.6632], ["H", "6h", 0.5281, 0.0562, 0.25], ["H", "12k", 0.2094, 0.4188, 0.5908]], "relaxed_in": "r²SCAN", "before_relaxation": {"source": "a calculated one from the Alexandria database", "space_group": "P6_3/mmc", "cell": {"a": 5.759, "c": 14.644}, "sites": [["K", "2b", 0, 0, 0.25], ["K", "4f", "1/3", "2/3", 0.0843], ["Ir", "4f", "1/3", "2/3", 0.6637], ["H", "6h", 0.5291, 0.0582, 0.25], ["H", "12k", 0.2099, 0.4198, 0.5912]]}}, "notes_on_the_results": {"notes": ["Through its 6 H, Ir shares a face with 1 Ir. That count leaves out K.", "The relaxed crystal is itself among the listed phases, one from Alexandria.", "No moments survive from a start with parallel spins.", "The band gap is direct, at M."]}, "run_times": {"relaxation_and_ground_state": ["The learned potential PET-MAD, first guess at the structure, which DFT may not use (28 atoms): 16 s on 4 vCPUs (AMD EPYC).", "r²SCAN single point, 3 runs (28 atoms): from 10 s (32 k-points) to 18 s (147 k-points) on 4 vCPUs (Intel Xeon 6975P-C), summing to 45 s.", "r²SCAN relaxation (28 atoms, 32 k-points, 6 steps): 19 s on 4 vCPUs (Intel Xeon 6975P-C).", "r²SCAN single point with band energies, 2 runs (28 atoms, 32 k-points): 11 s (bands at 8 k-points) and 28 s (bands at 39 k-points) on 4 vCPUs (Intel Xeon).", "r²SCAN+SOC single point with band energies, 2 runs (28 atoms, 32 k-points): 3 s (bands at 8 k-points) and 3 s (with a search for the band edges over many further k-points) on one H100 GPU.", "Together these used 7.9 vCPU-minutes and 6 s of an H100."]}}